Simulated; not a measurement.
{"film": "amorphous InGaZnO₄", "defect": "one F in place of an O", "series": "F atoms in place of O in amorphous InGaZnO₄, from site to site", "method": "Plane-wave PAW DFT in our DFT code, at the one k-point (¼, ¼, ¼) and at the film's own fixed lattice. r²SCAN found the structures, with the middle of a smooth cutoff at 330 eV in the searches and then at 540 eV. HSE06, DD-PBE0 and HISS are single points at those structures, at 510 eV. DD-PBE0 has 1/ε∞ = 0.276 of exact exchange, by the film's calculated ε∞, and HISS is a double range-separated hybrid. An even number of electrons was relaxed without spin, and then tested for a lower magnetic state in r²SCAN, but not in the hybrids. \"HSE06, relaxed\" is no single point, but has each structure converged again in HSE06. At each charge DFT relaxed starting structures about the site. Where a first round of those gave a form of the wanted sort, with an even number of electrons, a learned potential proposed more. The lowest form of that sort was taken, which needn't be the lowest in the cell. Where hops were searched, it then settled, step by step, into any lower minimum that it reaches with its charge kept, either over less than 0.2 eV or, if that minimum is no hop away, by a way no higher than its lowest hop. The film wasn't annealed about it. At +1 it's the ion F⁻ at the chosen O's site, or within 2.5 Å of it. At −1, r²SCAN searched for a form that traps two further electrons on metals, of which one lies within 4.2 Å of that site or of the ion. Where there is none, or the level (+1/−1) lies over the conduction edge, it's a shallow donor as far as this search shows, and any such trap is at most metastable. Its starts had the ion at or beside its site, so that form and level are for an ion that has had no time to diffuse away. Parting into a neutral vacancy and a distant ion is often lower, and is estimated apart, where both were calculated. That adds the vacancy's formation energy to that of the added ion that is its cell's lowest in r²SCAN, with no interaction or barrier. Charge 0 wasn't searched, since all three traps of one electron that we tested gave it to the band in a larger cell. A formation energy has the Fermi level at the same method's conduction edge, counts F from ½F₂ and O from ½O₂ at rest, and has Kumagai and Oba's correction for a charge's images. A level (q/q′) is the Fermi level at which those charges' lowest forms tie. Unless they say otherwise, levels are counted from the same method's conduction edge in the perfect cell, with its atoms at rest, so a positive one is in the band. The valence edge is that cell's highest filled level, and a level under it means that the holes would rather be in the band. Two charges' forms may lie at different places, and what is calculated from both then includes the energy of that move. The edges are from a 2×2×2 mesh through Γ. Electrons that spread over more than a quarter of the atoms are the band's, and give no value. Atoms' charges and spins, lengths and harmonic wavenumbers are r²SCAN's, the last with all but the defect's own atoms held. A free energy adds the ideal gases, those atoms' modes and an O₂'s spin states, less the chosen O's three modes for each O of the film that those atoms include or replace, and no other change in the film's vibrations or edges. To see whether the glass itself had relaxed, each of r²SCAN's forms was undone and relaxed, which can miss a gain. A form one hop away wasn't, and may include one. It's the end of a hop that was recorded, and others may end lower. In, Ga and Zn count as bonded to O, F or N within 2.65, 2.35 and 2.5 Å, and to Cl within 0.35 more. Two anions are bonded within 2.1 Å, or 2.3 with Cl. A metal's count of O leaves out an added O₂. Its bond to O is broken or made if it passes that length by 0.15 Å on both sides. Coordinates are in Å from the middle of the defect's anions, or from the O that has most of a lone hole, as are a form's distances to the chosen site and to other forms. The film's change leaves out any atom that is added or taken out, with its bonds.", "film's_making": "The film is modelled by 8 cubic, periodic and stoichiometric cells of 168 atoms, with no surface and no hydrogen of their own. A learned potential cooled each from a melt, at 10 K/ps from 1,900 to 700 K, at no pressure. r²SCAN relaxed the cells to zero pressure, though a cube keeps a shear stress of about 1 GPa, and aged them: it put a vacancy (neutral, and +2) or a proton at each O, or a hydride beside each metal atom, relaxed, undid that and relaxed again, and kept any form that was over 0.04 eV lower with no O–O or metal–metal bond. A wider search can still find lower ones. A sputtered or ALD film isn't made so, and its structure may differ.", "known_errors": "At 30 sites of ten such defects in three compositions, r²SCAN's search was repeated with up to twice the starts and other random shakes. Of their 55 forms, 51 kept their energy within 0.05 eV. The other four differed by 0.3 to 0.5 eV (20 to 35% of r²SCAN's mean gap), two each way, so a search can miss a lower form. The two that fell were among the five traps beside F or Cl, so the level (+1/−1) may well be too high, there by 0.15 eV. In cells four times as large, relaxed again in r²SCAN at the lower cutoff and with no new search, 55 formation energies moved by 0.13 eV, and 39 levels by 0.12 (root mean squares; both about 9% of that gap). Those of charged added O, of two holes and of two trapped electrons moved by up to 0.5. At the same structures, 16 r²SCAN levels differed in VASP by 0.04 eV, and 47 formation energies by 0.08 (root mean squares; 3 and 6% of that gap). From each method's conduction edge, 27 two-electron levels of added O, and of N, F or Cl in an O's place, lay on average 0.60 eV higher in r²SCAN than in the RPA with G₀W₀'s edge, and 0.42 higher in HSE06 (20 and 14% of G₀W₀'s gap). DD-PBE0's and HISS's differed from the RPA's by 2 and 4% of it (root mean squares).", "lab_check": "No energy or level of this defect in an amorphous film was compared with a measurement, so those and their trends with composition are unchecked. In crystals, the enthalpies of making ZnF₂ and GaF₃ from their metals' oxides and F₂, with O₂ given off, were compared with measured ones, at 298 K and with r²SCAN's harmonic modes. HSE06's were 2.5% off (0.05 eV for each F; a root mean square), within our bar of 0.2 eV, r²SCAN's and DD-PBE0's 3%, and HISS's 6%. In crystalline In₂O₃ and ZnO, r²SCAN's search found no form that traps further electrons. That agrees with measured films of In₂O₃ and (Mg,Zn)O, in which F is a shallow donor, though most of their F gives no carrier. HSE06's gap of amorphous InGaZnO₄ is 21% under measured ones, and DD-PBE0's and HISS's are 8 to 9% over.", "cell": {"atoms": "In24 Ga24 Zn24 O96", "side_Å": 12.93, "film's_density_g/cm³": 5.84}, "site": "cell 1, site 94 (In3), an O that was chosen at random, apart from its cell's others", "that_O_in_the_perfect_film": {"its_metals_(and_how_many_O_each_has)": "In at 2.05 Å (5 O), In at 2.06 Å (5 O), In at 2.12 Å (5 O)", "Bader_charge_e": -1.28, "electron's_potential_energy_over_the_mean_at_O_eV": 0.17, "atoms_within_3.5_Å_of_it_xyz": "O 0.00 0.00 0.00; In 0.17 1.89 0.77; In -1.61 -0.49 -1.19; In 1.76 -1.16 -0.20; O 0.63 0.85 2.60; O 0.70 -2.42 -1.41; Zn 0.93 1.42 -2.40; O 2.48 0.36 -1.54; O -2.86 -0.37 0.59; O 0.25 2.73 -1.18; O 1.32 -2.16 1.67; O -0.51 0.28 -3.03; In -0.03 -1.12 2.88; O -2.54 1.48 -1.37; O -1.29 -2.47 1.98; O -1.81 2.84 0.84"}, "cell's_gap_eV": {"r²SCAN": 1.29, "HSE06": 2.4, "DD-PBE0": 3.35, "HISS": 3.29, "HSE06, relaxed": 2.44}, "calculated_static_permittivity_in_the_correction": 13.1, "charges": [{"charge": "+1", "starting_structures": "23", "it_is": "a fluoride ion", "its_anions": [{"atom": "F", "its_metals_(and_how_many_O_each_has)": "In at 2.07 Å (4 O), In at 2.20 Å (5 O), In at 2.42 Å (5 O)", "Bader_charge_e": -0.8}], "from_the_chosen_site_Å": 0.2, "film's_change": {"furthest_move": "O by 1.00 Å", "move_over_0.5_Å": "3 O", "bonds_broken": "2 In–O and 1 Zn–O", "bonds_made": "2 In–O and 1 Zn–O"}, "its_own_atoms'_wavenumbers_cm⁻¹": [484, 249, 179], "of_which_the_images'_correction_in_r²SCAN_eV": 0.09, "to_add_for_a_free_energy_eV": {"against": "1 bar of F₂ and 0.2 bar of O₂", "100 °C": -0.06}}, {"charge": "−1", "starting_structures": "58, of which 36 shared their charge with a band, or had no bond to hold it", "it_is": "a fluoride ion, with two electrons trapped near it", "its_anions": [{"atom": "F", "its_metals_(and_how_many_O_each_has)": "In at 2.15 Å (4 O), In at 2.23 Å (4 O), In at 2.29 Å (4 O)", "Bader_charge_e": -0.8}], "trapped_electrons": {"of_the_highest_filled_level": "Ga with 3 O has 20% (and gains 0.61 e), In with 4 O has 13% (and gains 0.34 e)", "closest_of_those_metals": "Ga–In at 2.76 Å, against 3.21 in the perfect film"}, "from_the_chosen_site_Å": 0.12, "film's_change": {"furthest_move": "O by 1.94 Å", "move_over_0.5_Å": "2 O, 1 Zn and 1 In", "bonds_broken": "2 In–O, 2 Ga–O and 1 Zn–O", "bonds_made": "1 In–O and 3 Zn–O"}, "its_own_atoms'_wavenumbers_cm⁻¹": [356, 317, 180], "trapped_electrons'_Kohn–Sham_level_from_the_conduction_edge_eV": {"r²SCAN": 0.11, "HSE06": -0.34, "DD-PBE0": -1.14, "HISS": -0.71, "HSE06, relaxed": -0.57}, "of_which_the_images'_correction_in_r²SCAN_eV": 0.11, "to_add_for_a_free_energy_eV": {"against": "1 bar of F₂ and 0.2 bar of O₂", "100 °C": -0.06}}], "between_the_charges'_forms_in_r²SCAN_Å": {"+1 and −1": 0.3}, "stablest_of_these_charges_at_the_conduction_edge,_before_any_hop": {"r²SCAN": "+1", "HSE06": "+1", "DD-PBE0": "+1", "HISS": "+1", "HSE06, relaxed": "+1"}, "those_methods_agree_on_it": true, "formation_energy_of_this_site's_bare_vacancy,_before_any_settling_elsewhere,_by_charge_eV": {"+2": {"r²SCAN": 2.99, "HSE06": 3.13, "DD-PBE0": 3.97, "HISS": 4.09, "HSE06, relaxed": 3.18}, "0": {"r²SCAN": 3.42, "HSE06": 3.25, "DD-PBE0": 3.34, "HISS": 3.85, "HSE06, relaxed": 3.25}}, "energy_of_filling_it_from_½F₂,_with_electrons_at_the_conduction_edge_eV": {"from charge 0 to +1": {"r²SCAN": -4.5, "HSE06": -4.16, "DD-PBE0": -3.86, "HISS": -4.45, "HSE06, relaxed": -4.13}, "from charge +2 to +1": {"r²SCAN": -4.07, "HSE06": -4.03, "DD-PBE0": -4.49, "HISS": -4.7, "HSE06, relaxed": -4.06}}, "if_it_parts_into_that_vacancy_and_a_distant_ion": {"added_ions_compared_in_this_cell": 4, "formation_energy_of_the_lowest_at_−1_eV": {"r²SCAN": -3.34, "HSE06": -3.35, "DD-PBE0": -3.8, "HISS": -4.0, "HSE06, relaxed": -3.39}, "its_sum_with_the_neutral_vacancy's_eV": {"r²SCAN": 0.09, "HSE06": -0.1, "DD-PBE0": -0.46, "HISS": -0.16, "HSE06, relaxed": -0.14}, "level_(+1/−1)_with_that_sum,_from_the_conduction_edge_eV": {"r²SCAN": 0.58, "HSE06": 0.4, "DD-PBE0": 0.03, "HISS": 0.23, "HSE06, relaxed": 0.37}}, "notes": ["At charge +1, this is the form into which it settled while its hops were searched, 0.04 eV under the first search's lowest in r²SCAN. ", "At charge −1, in r²SCAN, the highest filled level lies over the conduction edge or within 0.3 eV of it, so in a larger cell the band may take its electrons.", "At charge −1, the film doesn't go back once the defect is undone, but in r²SCAN stays 0.17 eV over where it began.", "In r²SCAN, HSE06, DD-PBE0, HISS and relaxed HSE06 it's a shallow donor here, unless the ion can leave its site behind, and this form at −1 is at most metastable."], "note_on_the_runs": "A run of rough relaxations has up to four, with the time of all and the steps of the longest.", "run_times": ["rough r²SCAN relaxations of a search, in our DFT code, 10 runs (168 atoms): 99 to 455 s each on 8 vCPUs (AMD EPYC, Intel Xeon).", "rough r²SCAN relaxations of a search, in our DFT code, 48 runs (168 atoms): 51 to 3,335 s each on 4 vCPUs (AMD EPYC, Intel Xeon).", "relaxations with a learned potential, and not DFT, 2 runs (168 atoms): 6 to 9 s each on one shared H100.", "r²SCAN relaxation and single point, in our DFT code, 7 runs (168 atoms): 186 to 612 s each on 8 vCPUs (AMD EPYC, Intel Xeon).", "single points in HSE06, DD-PBE0, HISS, with the search for lower states, in our DFT code, 4 runs (168 atoms): 42 to 55 s each on one H100.", "HSE06 relaxation and single point, in our DFT code, 4 runs (168 atoms): 24 to 40 s each on one H100.", "r²SCAN force constants by finite differences, in our DFT code, 5 runs (168 atoms): 167 to 646 s each on 8 vCPUs (AMD EPYC, Intel Xeon).", "the molecule F₂ in each method, with its modes, in our DFT code (2 atoms): 120 s on 8 vCPUs (AMD EPYC).", "the molecule O₂ in each method, in our DFT code (2 atoms): 231 s on 8 vCPUs (AMD EPYC).", "single point with r²SCAN, then GW, in our DFT code (168 atoms): 36 s on one H200.", "single point with r²SCAN, then the RPA, in our DFT code, 2 runs (168 atoms): 107 to 108 s each on one H100.", "single points in HSE06, DD-PBE0, HISS, with the search for lower states, in our DFT code (168 atoms): 60 s on one H200.", "HSE06 relaxation and single point, in our DFT code (168 atoms): 20 s on one H200.", "single points in r²SCAN, HSE06, DD-PBE0, HISS, with the search for lower states, in our DFT code (168 atoms): 117 s on one H200.", "single points in HSE06, with the search for lower states, in our DFT code (168 atoms): 53 s on one H200."]}